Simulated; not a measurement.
{"formula": "Sc4ZrIr5", "space_group": "P4/mmm", "property": "optical response and colour of a metal", "method": {"name": "r²SCAN", "program": "dft", "known_error": "In our tests on 21 metals, its reflectance near 633 nm missed the measured one by 4 percentage points in the median, but by 19 to 28 in copper, TiN and AuAl₂, and in an earlier test by 38 in VN."}, "notes": ["The spectrum is that of independent particles, without local fields or spin–orbit coupling. The free electrons' damping isn't calculated, but taken as 0.1 eV. The transitions between bands are smeared by 0.1 eV, and their lifetimes, which would smooth peaks and dips, are left out.", "A reflectance is a flat surface's at normal incidence, and the colour is that of its mirror reflection in daylight. They and ε are means over polarisations. The film is free-standing and has that mean ε, and the sunlight is AM1.5G. The sphere is far smaller than the wavelength, and a value for a range is a mean over photon energy. The dip is the lowest clear local minimum from 390 to 750 nm, and its place is only rough.", "The lowest plasmon is taken as the first energy at which ε₁ rises through zero with an ε₂ under 2, or under 5 if that zero is sharp. The strongest peak of energy loss can lie far higher. Over 8 eV ε₁ often grazes zero, so the plasmon can be many eV wide, and another zero could have counted. Its energy hasn't been tested against measurement."], "structure": {"cell": {"a": 3.16, "c": 16.875}, "sites": [["Sc", "2g", 0, 0, 0.206], ["Sc", "2g", 0, 0, 0.4021], ["Zr", "1a", 0, 0, 0], ["Ir", "1d", 0.5, 0.5, 0.5], ["Ir", "2h", 0.5, 0.5, 0.1031], ["Ir", "2h", 0.5, 0.5, 0.3031]], "relaxed_in": "r²SCAN", "starting_structure": "a calculated one from the Alexandria database"}, "values": {"unscreened_plasma_energy_of_free_electrons_eV": 5.01, "least_unscreened_plasma_energy_over_polarisations_eV": 3.63, "polarisation_of_plasmon_and_onset": "along c", "lowest_plasmon_eV": 11.87, "interband_onset_eV": null, "reflectance_percent": {"450 nm": 36, "550 nm": 50, "633 nm": 61, "650 nm": 63}, "permittivity_at_633_nm": {"ε1": -6.1, "ε2": 14}, "dip_in_reflectance": {"wavelength_nm": 410, "reflectance_percent": 35}, "interband_ε2": {"0.5 eV": 45, "0.75 eV": 49, "1 eV": 47, "1.25 eV": 36, "1.5 eV": 29, "2 eV": 14, "3 eV": 9.2, "5 eV": 18}, "plasmonic_quality_−ε1/ε2_at_633_nm": 0.42, "colour_CIELAB": {"L*": 77, "a*": 3, "b*": 16, "C*": 16}, "sunlight_absorbed_by_an_opaque_piece_percent": 39, "daylight_through_a_10_nm_film_percent": 34, "width_of_hyperbolic_range_eV": 0.0, "absorption_of_a_small_sphere_in_water_um2_per_um3": {"400 to 700 nm": 20, "700 to 1350 nm": 3.7}, "mean_interband_ε2_from_800_to_2500_nm": 41}, "ground_state": {"method": "r²SCAN", "program": "dft", "energy_above_hull_meV_per_atom": 22, "magnetic_order": "none"}, "notes_on_the_results": {"notes": ["The free electrons' plasma energy is 5.01 eV (3.6 across c and 7.0 along c). The plasmon is given for light polarised along c, where the crystal conducts best. That polarisation's ε₁ first rises through zero at 2.46 eV, but with an ε₂ of 5.7 that is too damped to count as a plasmon. The lowest zero that is sharp, or has little loss, is the plasmon at 11.87 eV.", "Up to 8 eV, the mean ε₂ of the transitions between bands has a local peak of 20 at 4.6 eV. For light polarised along c, the ε₂ of the transitions between bands is already over 1 at 0.3 eV, the lowest energy that is looked at, so no onset is given. A clear window, in which it stays under 1 just above the plasmon, is looked for only where the plasmon lies under 5 eV.", "At 633 nm, depending on the polarisation, it reflects 59% across c and 66% along c, a contrast of 8 points by the unrounded values.", "Between 0.5 and 5 eV, a small sphere of it in water absorbs with its most prominent peak at 2.48 eV, where its cross-section for each volume is 24 μm² per μm³ and ε is 0.25 + 5.6i for the polarisation that absorbs most. By 5 eV that cross-section has risen further, to 31. The sphere's plasmon needs ε₁ near −3.5 and a small ε₂.", "From 0.53 eV to 1.12 eV, ε₁ is negative for one polarisation and positive for another, and that is the widest of several such stretches. But to count as hyperbolic it has to be larger in size than ε₂ in both, and no such range is 0.05 eV wide. Within that stretch it comes nearest at 0.84 eV, where ε is 12 + 54i across c and −61 + 45i along c."]}, "run_times": {"this_property": ["r²SCAN single point with independent-particle optics (10 atoms, 392 k-points, 173 bands, k·p interpolation between the k-points): 2.2 min on 4 vCPUs (AMD EPYC)."]}}